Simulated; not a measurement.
{"formula": "Ca3Au", "space_group": "P2_1/m", "property": "electric field gradients and quadrupole couplings", "method": {"name": "r²SCAN", "program": "dft", "known_error": "These runs use's own PAW data, which differ from the ground state's."}, "notes": ["The gradients are for atoms at rest. Vzz is the tensor's principal value of largest size. A coupling is the size of eQVzz/h, for the isotope's tabulated quadrupole moment Q (Stone, IAEA, INDC(NDS)-0833, 2021). A site's number counts its element's sites in the structure's order.", "Spin–orbit coupling is left out, which can move the gradients at and beside Au. In our tests it moved some heavy elements' by next to nothing, and Bi's in Bi₂Se₃ by over half."], "caution": "Some of these results are doubtful; see the notes after them.", "structure": {"cell": {"a": 7.807, "b": 4.096, "c": 8.571, "beta": 99.31}, "sites": [["Ca", "2e", 0.0883, 0.25, 0.315], ["Ca", "2e", 0.2921, 0.25, 0.9672], ["Ca", "2e", 0.6139, 0.25, 0.38], ["Au", "2e", 0.6419, 0.25, 0.7631]], "relaxed_in": "r²SCAN", "starting_structure": "a calculated one from the Alexandria database"}, "values": {"sites": {"Ca1": {"Vzz_1e21_V_per_m2": 1.93, "asymmetry": 0.05, "isotope": "43Ca", "quadrupole_coupling_size_MHz": 1.91, "highest_NQR_line_MHz": 0.408}, "Ca2": {"Vzz_1e21_V_per_m2": 1.34, "asymmetry": 0.34, "isotope": "43Ca", "quadrupole_coupling_size_MHz": 1.32, "highest_NQR_line_MHz": 0.28}, "Ca3": {"Vzz_1e21_V_per_m2": 1.62, "asymmetry": 0.22, "isotope": "43Ca", "quadrupole_coupling_size_MHz": 1.59, "highest_NQR_line_MHz": 0.34}, "Au": {"Vzz_1e21_V_per_m2": -10.2, "asymmetry": 0.81, "Vzz_axis": "at 87° to its shortest bond (to Ca)", "isotope": "197Au", "quadrupole_coupling_size_MHz": 135, "highest_NQR_line_MHz": 74.7}}}, "ground_state": {"method": "r²SCAN", "program": "dft", "energy_above_hull_meV_per_atom": 38, "magnetic_order": null}, "notes_on_the_results": {"notes": ["By Löwdin's projections in the DFT code, Au's d orbitals hold 9.68 electrons, and dxy + dx²−y² − (dxz + dyz)/2 − dz² is 0.00, with z along the axis of Vzz. These counts move charge from anions to cations, so they compare only between sites with like neighbours, and to about 0.03 electron. A positive imbalance makes Vzz more positive, but uneven p orbitals, which aren't counted, often outweigh it.", "The gradient at Au is less sure than the known error says. Those of linear gold(I) were 11 to 38% too small, and those of square-planar gold(III) up to 1.9 mm/s off, most of all where the measured one is near zero.", "At Ca1, Ca2 and Ca3, a coarser mesh of k-points may change the gradient by up to a quarter, or by 0.04 × 10²¹ V/m² where it is small.", "Where the asymmetry is near 1, Vzz's sign and axis say little.", "The remaining notes are on the crystal's structure and ground state.", "Another structure of this formula, a measured one (COD 1510066) in space group Pnma, lies 36 meV per atom below the crystal."]}, "run_times": {"this_property": ["r²SCAN single point with electric field gradients (8 atoms, 1,456 k-points): 81 s on 16 vCPUs (Intel Xeon).", "r²SCAN single point with electric field gradients on a coarser k-mesh as a check (8 atoms, 660 k-points): 2.4 min on 4 vCPUs (Intel Xeon).", "r²SCAN single point (8 atoms, 336 k-points): 9 s on 16 vCPUs (Intel Xeon).", "Together these used 34 vCPU-minutes."]}}